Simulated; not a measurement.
{"formula": "YZrAu4Zn2", "space_group": "P4/mmm", "property": "Bader charges", "method": {"name": "r²SCAN, with Bader's analysis of the density", "program": "our DFT code", "known_error": "In our tests on over 100 crystals, our DFT code's and VASP's mean charges of an element differed by 0.01 e in the median, and by about 0.3 e at most, in perchlorates, where our DFT code's match a calculation with all the electrons."}, "notes": ["Sites are numbered by element in the order of the structure's list, and are given only where an element's atoms differ by 0.05 e or more.", "A Bader charge is not an oxidation state: in a salt it's usually smaller, and in an alloy it also counts how the atoms share the space.", "Our own script averages the atoms' charges, and gives any maximum of the density on a bond between two like atoms of a non-metal or metalloid to those atoms.", "Electrons between the atoms, as in an electride, count as an atom's unless the density has a maximum there.", "The values leave out spin–orbit coupling."], "structure": {"cell": {"a": 4.73, "c": 6.652}, "sites": [["Y", "1a", 0, 0, 0], ["Zr", "1d", 0.5, 0.5, 0.5], ["Au", "4i", 0, 0.5, 0.2652], ["Zn", "1b", 0, 0, 0.5], ["Zn", "1c", 0.5, 0.5, 0]], "relaxed_in": "r²SCAN", "starting_structure": "a calculated one from the Open Quantum Materials Database"}, "values": {"mean_charges_e": {"Y": 1.8, "Zr": 1.81, "Au": -1.07, "Zn": 0.34}, "charges_of_unlike_sites_e": {"Zn1": 0.42, "Zn2": 0.26}, "mean_basin_volumes_Å3": {"Y": 13.9, "Zr": 13.1, "Au": 23.4, "Zn": 14.1}}, "ground_state": {"method": "r²SCAN", "program": "our DFT code", "energy_above_hull_meV_per_atom": 40, "magnetic_order": "none"}, "run_times": {"this_property": ["Our DFT code, r²SCAN single point with Bader charges (8 atoms, 576 k-points): 28 s on 4 vCPUs (AMD EPYC)."]}}